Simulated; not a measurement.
{"material": "ZrO2 with Tm on 6.25% of the cation sites and compensating vacancies on 1.56% of the O sites, stress-free", "wanted": "its permittivity, stiffness and piezoelectric constants", "series": ["ZrO2 with 2 X on cation sites and 1 anion vacancy, in a cell of 32 formula units, stress-free: the element X changes", "Fluorite oxides with 2 Tm on cation sites and 1 anion vacancy, in a cell of 32 formula units, stress-free: the host changes", "ZrO2 with 2n Tm on cation sites and n anion vacancies, in a cell of 32 formula units, stress-free: the number n changes"], "method": "Plane-wave PAW DFT in our DFT code, at 0 K, in a neutral periodic cell of 32 formula units, Zr30Tm2O63, with a smooth cutoff centred at 570 eV (510 in HSE06). Structures were searched with the learned potential PET-MAD, and relaxed on the forces of r²SCAN+rVV10. The cations are in one fixed quasi-random arrangement. Vacancies and guest anions are on the lowest sites that a search of each stress-free phase found. The search for the tetragonal phase leans against forms in which Hf and Zr lose their eighth bond, so such a form can lie lower. The cell's edges are relaxed and its angles held, but for the monoclinic one. The 4f shell of Tm is held in the core. Values in r²SCAN, PBEsol, LDA and HSE06 are each relaxed again in that functional, on its own lattice. Gaps are between the last filled and the first empty level on four k-points that include Γ, after a search for lower electronic states. Optical permittivities and Born charges are by perturbation theory, on k-points that our DFT code refines. The ions' harmonic response, the stiffness and the Berry phases are by finite differences on the k-point (¼, ¼, ¼), and in HSE06 on those four points.", "definitions": "Permittivities are relative and at fixed strain, stiffnesses are at fixed field, and piezoelectric constants are the proper ones. All are those of one domain, with no part from moving walls, hopping defects or a change of phase. Axes 1, 2 and 3 are x, y and z, which lie along or near each cell's a, b and c. In the polar phase a is the long axis, and c points along the polarisation as counted from the fluorite structure. The tetragonal phase has a cell like the fluorite's, and its fourfold axis is that of its largest shift, which is usually a. d33f is along c, with the plane across it clamped. A mean is a third of the trace. The effective polar frequency is that at which one vibration with all the Born charges' strength would give the ions' part of the permittivity. The shifts are means along axis 3, for a field or a strain along it, and linearity is tested only there. Coordinations are Hoppe's effective ones.", "known_errors": ["Mean errors of r²SCAN+rVV10 against measurements at room temperature, with marks that were set beforehand: monoclinic and polar fluorites' static permittivity, 17% on 4 values (mark 25%); bulk yttria-stabilised zirconia's static permittivity, 21% on 4 values (mark 20%) and 44% on 1 change with doping, which misses; doped tetragonal and cubic films' static permittivity, 41% on 6 values (mark 25%), which misses; yttria-stabilised zirconia's optical permittivity, 9% on 1 value (mark 10%).", "For HfO2 and its alloys alone, the sizes were off by these amounts: static permittivity −31 to +145% (8 values).", "For ZrO2 and its alloys alone, the sizes were off by these amounts: static permittivity −11 to +27% (6 values); optical permittivity +9% (1 value).", "Laboratories differ by up to about half on these permittivities. Stiffnesses, piezoelectric constants, strained films and uncompensated vacancies weren't checked against measurements.", "Against denser k-meshes, in one or two doped cells, the semilocal permittivities, stiffnesses and e33 moved by 0.2% at most, and the shears' e by under 2%, but the one k-point splits tetragonal HfO2's two equal principal values by up to 6%.", "In 16 polar cells VASP, along our DFT code's patterns of shifts, differed on average by 2.9% in the ions' part of ε33, 3.7% in e33 and 0.6% in C33.", "In 3 doped hafnias, the standard deviation between two or three quasi-random arrangements was 0 to 2% in the monoclinic phase's mean static permittivity, 1 to 5% in the polar one's, 18 to 39% in the tetragonal one's and 7 to 43% in e33.", "In 5 doped zirconias, the standard deviation between two or three quasi-random arrangements was 0 to 1% in the monoclinic phase's mean static permittivity, 1 to 10% in the polar one's, 2 to 7% in the tetragonal one's and 3 to 32% in e33."], "phases": {"polar orthorhombic (Pca2₁)": {"mean_static_permittivity": {"r²SCAN+rVV10": 25.1, "r²SCAN": 25.8, "PBEsol": 26.3, "LDA": 24.8, "HSE06": 24.9}, "static_permittivity_11_22_33": {"r²SCAN+rVV10": [21.1, 26.2, 28.0], "r²SCAN": [21.6, 27.3, 28.7], "PBEsol": [22.3, 28.1, 28.6], "LDA": [21.0, 26.1, 27.3], "HSE06": [20.8, 26.2, 27.7]}, "mean_optical_permittivity": {"r²SCAN+rVV10": 4.97, "r²SCAN": 4.95, "PBEsol": 5.42, "LDA": 5.41, "HSE06": 4.61}, "e33_C_per_m2": {"r²SCAN+rVV10": -1.47, "r²SCAN": -1.27, "PBEsol": -1.36, "LDA": -1.59, "HSE06": -1.18}, "e31_C_per_m2": {"r²SCAN+rVV10": -1.23, "r²SCAN": -1.49, "PBEsol": -1.14, "LDA": -0.71, "HSE06": -1.56}, "e32_C_per_m2": {"r²SCAN+rVV10": -1.76, "r²SCAN": -1.72, "PBEsol": -1.63, "LDA": -1.6, "HSE06": -1.62}, "e15_C_per_m2": {"r²SCAN+rVV10": -0.17, "r²SCAN": -0.22, "PBEsol": -0.18, "LDA": -0.08, "HSE06": -0.24}, "e24_C_per_m2": {"r²SCAN+rVV10": 0.71, "r²SCAN": 0.71, "PBEsol": 0.76, "LDA": 0.78, "HSE06": 0.63}, "d33_pm_per_V": {"r²SCAN+rVV10": -2.4, "r²SCAN": -1.6, "PBEsol": -2.3, "LDA": -3.3, "HSE06": -1.3}, "d31_pm_per_V": {"r²SCAN+rVV10": -1.3, "r²SCAN": -2.6, "PBEsol": -1.2, "LDA": 0.7, "HSE06": -3.2}, "d32_pm_per_V": {"r²SCAN+rVV10": -3.4, "r²SCAN": -3.1, "PBEsol": -3.2, "LDA": -3.3, "HSE06": -2.7}, "d15_pm_per_V": {"r²SCAN+rVV10": -2.2, "r²SCAN": -3.1, "PBEsol": -2.4, "LDA": -1.0, "HSE06": -3.4}, "d24_pm_per_V": {"r²SCAN+rVV10": 8.7, "r²SCAN": 8.9, "PBEsol": 9.9, "LDA": 9.6, "HSE06": 7.6}, "d33f_pm_per_V": {"r²SCAN+rVV10": -3.97, "r²SCAN": -3.39, "PBEsol": -3.79, "LDA": -4.26, "HSE06": -3.02}, "C11_C22_C33_GPa": {"r²SCAN+rVV10": [360, 376, 371], "r²SCAN": [340, 375, 375], "PBEsol": [349, 364, 360], "LDA": [383, 383, 373], "HSE06": [337, 390, 389]}, "C23_C13_C12_GPa": {"r²SCAN+rVV10": [126, 113, 146], "r²SCAN": [126, 105, 136], "PBEsol": [125, 114, 145], "LDA": [133, 131, 164], "HSE06": [129, 102, 134]}, "C44_C55_C66_GPa": {"r²SCAN+rVV10": [82, 78, 112], "r²SCAN": [80, 72, 107], "PBEsol": [76, 73, 107], "LDA": [80, 81, 115], "HSE06": [83, 71, 108]}, "Hill_bulk_and_shear_moduli_GPa": {"r²SCAN+rVV10": [208, 100], "r²SCAN": [202, 98], "PBEsol": [204, 95], "LDA": [222, 101], "HSE06": [204, 100]}, "gap_eV": {"r²SCAN+rVV10": 3.73, "r²SCAN": 3.8, "PBEsol": 3.34, "LDA": 3.31, "HSE06": 4.92}, "lattice_constants_A": {"r²SCAN+rVV10": [5.278, 5.074, 5.108], "r²SCAN": [5.293, 5.085, 5.122], "PBEsol": [5.263, 5.063, 5.096], "LDA": [5.218, 5.029, 5.056], "HSE06": [5.276, 5.071, 5.109]}, "what_explains_them_in_r²SCAN+rVV10": {"volume_per_cation_site_A3": 34.2, "density_g_per_cm3": 6.195, "by_element": {"Tm": {"coordination": 6.4, "bond_A": 2.241, "bader_charge_e": 2.2, "mean_born_charge_e": 3.92, "shift_against_O_pm_per_MV_per_cm": 1.21, "shift_against_O_pm_per_percent_of_strain": -1.64}, "Zr": {"coordination": 6.6, "bond_A": 2.144, "bader_charge_e": 2.69, "mean_born_charge_e": 5.34, "shift_against_O_pm_per_MV_per_cm": 0.97, "shift_against_O_pm_per_percent_of_strain": -1.09}, "O": {"coordination": 3.4, "bond_A": 2.147, "bader_charge_e": -1.35, "mean_born_charge_e": -2.67}}, "largest_shear_stress_that_the_held_shape_leaves_GPa": 0.5, "anions'_mean_polar_shift_A": 0.27, "vacancies'_and_guest_anions'_sites": [{"what": "anion vacancy", "bonded_sites": ["Tm", "Zr", "Zr"], "nearest_dopant_A": 2.0}], "effective_polar_frequency_per_cm": 299, "ions'_part_of_the_permittivity_33": {"linear": 23.0, "between fields of ±1 MV/cm": 23.1}, "with_the_ions_clamped": {"e33_C_per_m2": 0.61, "C33_GPa": 417}, "ions'_part_of_e33_C_per_m2": {"linear": -2.08, "between strains of ±0.5%": -2.09}}, "second_code": {"method": "VASP 6.6.1, in r²SCAN+rVV10 at 600 eV on a shifted 2×2×2 k-mesh, from its own forces, stresses and Berry phases at our DFT code's structure, with the ions free only along our DFT code's patterns of shifts", "ions'_part_of_the_permittivity_33": {"our DFT code": 23.04, "VASP": 23.06}, "e33_C_per_m2": {"our DFT code": -1.47, "VASP": -1.47}, "C33_GPa": {"our DFT code": 371, "VASP": 372}}}, "tetragonal (P4₂/nmc)": {"mean_static_permittivity": {"r²SCAN+rVV10": 40.8, "r²SCAN": 46.4, "PBEsol": 43.3, "LDA": 35.7, "HSE06": 43.4}, "static_permittivity's_principal_values": {"r²SCAN+rVV10": [20.6, 50.4, 51.3], "r²SCAN": [20.4, 57.7, 61.2], "PBEsol": [22.3, 53.0, 54.6], "LDA": [23.1, 40.9, 43.3], "HSE06": [20.7, 53.5, 55.8]}, "mean_optical_permittivity": {"r²SCAN+rVV10": 5.04, "r²SCAN": 5.01, "PBEsol": 5.51, "LDA": 5.52, "HSE06": 4.68}, "Hill_bulk_and_shear_moduli_GPa": {"r²SCAN+rVV10": [194, 78]}, "gap_eV": {"r²SCAN+rVV10": 4.51, "r²SCAN": 4.54, "PBEsol": 3.93, "LDA": 3.87, "HSE06": 5.67}, "lattice_constants_A": {"r²SCAN+rVV10": [5.179, 5.094, 5.099], "r²SCAN": [5.204, 5.106, 5.11], "PBEsol": [5.157, 5.081, 5.087], "LDA": [5.094, 5.042, 5.049], "HSE06": [5.179, 5.089, 5.094]}, "share_of_Hf_and_Zr_with_eight_bonds_of_those_that_vacancies_allow": {"r²SCAN+rVV10": 0.99, "r²SCAN": 0.99, "PBEsol": 0.99, "LDA": 0.99, "HSE06": 0.99}, "what_explains_them_in_r²SCAN+rVV10": {"volume_per_cation_site_A3": 33.63, "density_g_per_cm3": 6.299, "by_element": {"Tm": {"coordination": 7.7, "bond_A": 2.3, "bader_charge_e": 2.23, "mean_born_charge_e": 3.98, "shift_against_O_pm_per_MV_per_cm": 1.57}, "Zr": {"coordination": 6.8, "bond_A": 2.159, "bader_charge_e": 2.7, "mean_born_charge_e": 5.42, "shift_against_O_pm_per_MV_per_cm": 1.8}, "O": {"coordination": 3.5, "bond_A": 2.166, "bader_charge_e": -1.35, "mean_born_charge_e": -2.71}}, "largest_shear_stress_that_the_held_shape_leaves_GPa": 0.4, "anions'_mean_tetragonal_shift_along_a_b_c_A": [0.22, 0.0, 0.04], "vacancies'_and_guest_anions'_sites": [{"what": "anion vacancy", "bonded_sites": ["Zr", "Zr", "Zr", "Zr"], "nearest_dopant_A": 4.0}], "effective_polar_frequency_per_cm": 227, "ions'_part_of_the_permittivity_33": {"linear": 45.6, "between fields of ±1 MV/cm": 45.7}}}, "monoclinic (P2₁/c)": {"mean_static_permittivity": {"r²SCAN+rVV10": 19.4, "r²SCAN": 19.8, "PBEsol": 20.3, "LDA": 19.1, "HSE06": 19.0}, "static_permittivity's_principal_values": {"r²SCAN+rVV10": [16.1, 20.4, 21.8], "r²SCAN": [16.5, 20.7, 22.1], "PBEsol": [16.8, 21.2, 22.8], "LDA": [15.8, 19.9, 21.5], "HSE06": [16.2, 19.8, 21.1]}, "mean_optical_permittivity": {"r²SCAN+rVV10": 4.81, "r²SCAN": 4.77, "PBEsol": 5.21, "LDA": 5.21, "HSE06": 4.44}, "Hill_bulk_and_shear_moduli_GPa": {"r²SCAN+rVV10": [171, 90]}, "gap_eV": {"r²SCAN+rVV10": 3.91, "r²SCAN": 3.96, "PBEsol": 3.49, "LDA": 3.44, "HSE06": 5.07}, "lattice_constants_A": {"r²SCAN+rVV10": [5.305, 5.147, 5.24], "r²SCAN": [5.34, 5.171, 5.237], "PBEsol": [5.307, 5.146, 5.221], "LDA": [5.254, 5.103, 5.189], "HSE06": [5.333, 5.167, 5.212]}, "what_explains_them_in_r²SCAN+rVV10": {"angles_deg": [90.0, 90.0, 99.1], "volume_per_cation_site_A3": 35.31, "density_g_per_cm3": 5.999, "by_element": {"Tm": {"coordination": 6.3, "bond_A": 2.224, "bader_charge_e": 2.19, "mean_born_charge_e": 3.87, "shift_against_O_pm_per_MV_per_cm": 0.49}, "Zr": {"coordination": 6.6, "bond_A": 2.141, "bader_charge_e": 2.68, "mean_born_charge_e": 5.27, "shift_against_O_pm_per_MV_per_cm": 0.57}, "O": {"coordination": 3.4, "bond_A": 2.145, "bader_charge_e": -1.35, "mean_born_charge_e": -2.63}}, "largest_shear_stress_that_the_held_shape_leaves_GPa": 0.3, "vacancies'_and_guest_anions'_sites": [{"what": "anion vacancy", "bonded_sites": ["Tm", "Zr", "Zr"], "nearest_dopant_A": 2.1}], "effective_polar_frequency_per_cm": 345, "ions'_part_of_the_permittivity_33": {"linear": 15.4, "between fields of ±1 MV/cm": 15.4}}}}, "changes": {"from": "ZrO2, stress-free", "the polar phase's mean static permittivity": {"r²SCAN+rVV10": 0.1, "r²SCAN": 0.0, "PBEsol": -0.1, "LDA": 0.3, "HSE06": 0.1, "methods_agree_on_the_sign": "too close to tell"}, "the polar phase's e33, in C/m²": {"r²SCAN+rVV10": 0.19, "r²SCAN": 0.21, "PBEsol": 0.2, "LDA": 0.19, "HSE06": 0.23, "methods_agree_on_the_sign": "yes"}, "the polar phase's d33 with its plane clamped, in pm/V": {"r²SCAN+rVV10": 0.46, "r²SCAN": 0.51, "PBEsol": 0.5, "LDA": 0.5, "HSE06": 0.54, "methods_agree_on_the_sign": "yes"}, "the tetragonal phase's mean static permittivity": {"r²SCAN+rVV10": -7.9, "r²SCAN": -10.4, "PBEsol": -8.2, "LDA": -4.5, "HSE06": -8.9, "methods_agree_on_the_sign": "yes"}, "the monoclinic phase's mean static permittivity": {"r²SCAN+rVV10": -0.4, "r²SCAN": -0.3, "PBEsol": -0.3, "LDA": -0.4, "HSE06": -0.2, "methods_agree_on_the_sign": "too close to tell"}}, "r²SCAN+rVV10_structure_of_the_polar_phase": {"cell_A": [[10.555, 0.0, 0.0], [0.0, 10.147, 0.0], [0.0, 0.0, 10.217]], "fractional_positions": {"Tm": "0.9872 0.9945 0.9976; 0.7676 0.4829 0.7411", "Zr": "0.9849 0.9910 0.5020; 0.0162 0.7563 0.7508; 0.0175 0.7584 0.2499; 0.9839 0.4916 0.9996; 0.9857 0.4913 0.4974; 0.0155 0.2576 0.7509; 0.0164 0.2595 0.2493; 0.7650 0.9881 0.7476; 0.7676 0.9947 0.2541; 0.7414 0.7679 0.0174; 0.7361 0.7589 0.4986; 0.7657 0.4917 0.2507; 0.7355 0.2580 0.0015; 0.7349 0.2551 0.4973; 0.4848 0.9922 0.9969; 0.4839 0.9945 0.4967; 0.4978 0.7631 0.7407; 0.5136 0.7584 0.2486; 0.4866 0.4904 0.0035; 0.4875 0.4883 0.5037; 0.5156 0.2565 0.7514; 0.5150 0.2587 0.2496; 0.2598 0.9934 0.7500; 0.2652 0.9922 0.2479; 0.2348 0.7574 0.9999; 0.2329 0.7581 0.4984; 0.2670 0.4889 0.7511; 0.2670 0.4917 0.2522; 0.2332 0.2611 0.0039; 0.2342 0.2576 0.4999", "O": "0.8578 0.8504 0.8736; 0.8837 0.8524 0.6253; 0.8672 0.8568 0.3772; 0.8801 0.8536 0.1322; 0.9264 0.5970 0.8256; 0.8234 0.5924 0.5583; 0.9356 0.5892 0.3149; 0.8136 0.5900 0.0662; 0.8719 0.3464 0.8769; 0.8862 0.3522 0.6209; 0.8649 0.3566 0.3737; 0.8846 0.3605 0.1260; 0.9305 0.0871 0.8040; 0.8126 0.0844 0.5652; 0.9338 0.0924 0.3231; 0.8131 0.0957 0.0790; 0.6148 0.8604 0.8736; 0.6295 0.8902 0.6242; 0.6141 0.8915 0.3748; 0.6336 0.9001 0.1262; 0.5837 0.6451 0.5964; 0.6832 0.6609 0.3205; 0.5729 0.6581 0.0707; 0.6152 0.3924 0.8756; 0.6300 0.3814 0.6192; 0.6162 0.3948 0.3732; 0.6346 0.3925 0.1256; 0.6785 0.1492 0.8272; 0.5667 0.1541 0.5728; 0.6800 0.1591 0.3219; 0.5630 0.1604 0.0698; 0.3609 0.8579 0.8713; 0.3798 0.8595 0.6191; 0.3640 0.8563 0.3710; 0.3880 0.8571 0.1205; 0.4448 0.5927 0.8268; 0.3273 0.5979 0.5790; 0.4350 0.5935 0.3280; 0.3213 0.5932 0.0757; 0.3670 0.3567 0.8754; 0.3847 0.3561 0.6257; 0.3674 0.3576 0.3769; 0.3834 0.3566 0.1268; 0.4336 0.0857 0.8172; 0.3158 0.0919 0.5707; 0.4331 0.0915 0.3201; 0.3183 0.0895 0.0678; 0.1183 0.8868 0.8693; 0.1334 0.8933 0.6220; 0.1153 0.8939 0.3745; 0.1397 0.8886 0.1269; 0.1853 0.6540 0.8218; 0.0713 0.6563 0.5724; 0.1831 0.6574 0.3236; 0.0662 0.6606 0.0692; 0.1175 0.3948 0.8754; 0.1366 0.3940 0.6255; 0.1172 0.3931 0.3747; 0.1356 0.4011 0.1261; 0.1809 0.1579 0.8254; 0.0675 0.1594 0.5697; 0.1849 0.1596 0.3207; 0.0715 0.1697 0.0760"}}, "run_times": ["one phase's search with PET-MAD, and its r²SCAN+rVV10 relaxations in our DFT code, 6 runs (95 atoms): 414 to 1,384 s each on 8 vCPUs (AMD EPYC, Intel Xeon).", "r²SCAN+rVV10 relaxations and responses to fields and strains, for 3 phases, in our DFT code (95 atoms): 3,972 s on 16 vCPUs (Intel Xeon).", "the phases relaxed again in r²SCAN, in our DFT code, with steps from PET-MAD (95 atoms): 1,098 s on 8 vCPUs (Intel Xeon).", "r²SCAN relaxations and responses to fields and strains, for 3 phases, in our DFT code (95 atoms): 3,275 s on 16 vCPUs (Intel Xeon).", "the phases relaxed again in PBEsol, in our DFT code, with steps from PET-MAD (95 atoms): 201 s on 8 vCPUs (Intel Xeon).", "PBEsol relaxations and responses to fields and strains, for 3 phases, in our DFT code (95 atoms): 1,456 s on 16 vCPUs (Intel Xeon).", "the phases relaxed again in LDA, in our DFT code, with steps from PET-MAD (95 atoms): 203 s on 8 vCPUs (Intel Xeon).", "LDA relaxations and responses to fields and strains, for 3 phases, in our DFT code (95 atoms): 1,860 s on 16 vCPUs (Intel Xeon).", "HSE06 relaxations and responses to fields and strains, for 3 phases, in our DFT code (95 atoms): 361 s on one H100."]}